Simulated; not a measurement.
{"series": "Lone atoms going under Nb(110)", "what_changes": "the guest", "about": "These values are gathered from the members' own records, and the series may have further members that aren't given here. A pair of members is compared in the methods that have both. The methods disagree on it if two put it in opposite orders, each by more than any stated margin, and it's otherwise too close to tell if one is within that margin. Signs are counted likewise. A percentage is null where the mean size is within the margin. Agreement between methods doesn't show that they're right.", "quantities": [{"quantity": "the shallow state's energy over that on the face, in eV", "methods_and_checks": ["Plane-wave PAW DFT in VASP 6.6.1, with its usual datasets at 450 eV. rev-vdW-DF2 made the structures, from the proposals of the learned potential PET-MAD. RPBE, BEEF-vdW and r²SCAN+rVV10 are single points on those, with all lengths scaled to each one's own lattice. The face is an ideal one, in a small cell with no other defect, and energies are electronic unless they say otherwise. The shallow zone is the first 2 to 3 Å under the face, and the deep one the next as many. The values are for one atom going under, while any others stay on the face. Our check against measurements, mostly quoted ones, had only lone atoms in pure metals, with no halogen and only two on a lattice site. It added the interstitials' zero-point energies. For the deepest H's energy against the enthalpy of solution in the bulk, in 14 cases (H), rev-vdW-DF2 was off by a mean 0.11 eV (24% of their mean size), and by 21% in the changes between them, which met our mark. The first figure is 42% in RPBE, 52% in BEEF-vdW and 23% in r²SCAN+rVV10. For the face's state against the deepest, beside the enthalpy of segregation, in 15 cases (C, S, Si and H), rev-vdW-DF2 was off by a mean 0.29 eV (23% of their mean size), and by 56% in the changes between them, which missed our mark. The first figure is 25% in RPBE, 25% in BEEF-vdW and 30% in r²SCAN+rVV10. Those on a lattice site were off by 0.70 eV (50%) and 0.75 eV (79%), against measurements that we had marked beforehand as weak. For the barriers against measured ones, most of which are of diffusion in the bulk and were set beside the inner hop's, in 15 cases (C, H, N and O), rev-vdW-DF2 was off by a mean 0.24 eV (18% of their mean size), and by 34% in the changes between them, which missed our mark. The first figure is 17% in RPBE, 19% in BEEF-vdW and 19% in r²SCAN+rVV10."], "members": [{"member": "H", "rev-vdW-DF2": 0.69, "RPBE": 0.7, "BEEF-vdW": 0.73, "r²SCAN+rVV10": 0.7}, {"member": "B", "rev-vdW-DF2": -0.31, "RPBE": -0.25, "BEEF-vdW": -0.3, "r²SCAN+rVV10": -0.3}, {"member": "C", "rev-vdW-DF2": -0.09, "RPBE": 0.01, "BEEF-vdW": -0.02, "r²SCAN+rVV10": -0.07}, {"member": "N", "rev-vdW-DF2": 0.39, "RPBE": 0.52, "BEEF-vdW": 0.5, "r²SCAN+rVV10": 0.41}, {"member": "O", "rev-vdW-DF2": 1.39, "RPBE": 1.67, "BEEF-vdW": 1.61, "r²SCAN+rVV10": 1.34}, {"member": "F", "rev-vdW-DF2": 3.7, "RPBE": 3.8, "BEEF-vdW": 3.79, "r²SCAN+rVV10": 3.52}, {"member": "S", "note": "The shallow state has one of the film's atoms 1.3 Å off its site, so its energy includes that rearrangement.", "rev-vdW-DF2": 2.53, "RPBE": 2.56, "BEEF-vdW": 2.63, "r²SCAN+rVV10": 2.45}], "agreement": {"margin": 0.05, "all methods": {"on_each_member's_sign": {"agree": 6, "disagree": 0, "too_close_to_tell": 1}, "on_each_pair's_order": {"agree": 21, "disagree": 0}}, "RPBE against rev-vdW-DF2": {"on_each_member's_sign": {"agree": 6, "disagree": 0, "too_close_to_tell": 1}, "on_each_pair's_order": {"agree": 21, "disagree": 0}, "mean_difference": 0.101, "mean_absolute_difference_as_percent_of_the_mean_size": 7.8, "mean_absolute_difference_in_changes_between_members_as_percent_of_their_mean_size": 5.7}, "BEEF-vdW against rev-vdW-DF2": {"on_each_member's_sign": {"agree": 6, "disagree": 0, "too_close_to_tell": 1}, "on_each_pair's_order": {"agree": 21, "disagree": 0}, "mean_difference": 0.0914, "mean_absolute_difference_as_percent_of_the_mean_size": 7.0, "mean_absolute_difference_in_changes_between_members_as_percent_of_their_mean_size": 4.4}, "r²SCAN+rVV10 against rev-vdW-DF2": {"on_each_member's_sign": {"agree": 7, "disagree": 0}, "on_each_pair's_order": {"agree": 21, "disagree": 0}, "mean_difference": -0.0357, "mean_absolute_difference_as_percent_of_the_mean_size": 4.1, "mean_absolute_difference_in_changes_between_members_as_percent_of_their_mean_size": 4.7}}}, {"quantity": "the deep state's energy over that on the face, in eV", "methods_and_checks": ["Plane-wave PAW DFT in VASP 6.6.1, with its usual datasets at 450 eV. rev-vdW-DF2 made the structures, from the proposals of the learned potential PET-MAD. RPBE, BEEF-vdW and r²SCAN+rVV10 are single points on those, with all lengths scaled to each one's own lattice. The face is an ideal one, in a small cell with no other defect, and energies are electronic unless they say otherwise. The shallow zone is the first 2 to 3 Å under the face, and the deep one the next as many. The values are for one atom going under, while any others stay on the face. Our check against measurements, mostly quoted ones, had only lone atoms in pure metals, with no halogen and only two on a lattice site. It added the interstitials' zero-point energies. For the deepest H's energy against the enthalpy of solution in the bulk, in 14 cases (H), rev-vdW-DF2 was off by a mean 0.11 eV (24% of their mean size), and by 21% in the changes between them, which met our mark. The first figure is 42% in RPBE, 52% in BEEF-vdW and 23% in r²SCAN+rVV10. For the face's state against the deepest, beside the enthalpy of segregation, in 15 cases (C, S, Si and H), rev-vdW-DF2 was off by a mean 0.29 eV (23% of their mean size), and by 56% in the changes between them, which missed our mark. The first figure is 25% in RPBE, 25% in BEEF-vdW and 30% in r²SCAN+rVV10. Those on a lattice site were off by 0.70 eV (50%) and 0.75 eV (79%), against measurements that we had marked beforehand as weak. For the barriers against measured ones, most of which are of diffusion in the bulk and were set beside the inner hop's, in 15 cases (C, H, N and O), rev-vdW-DF2 was off by a mean 0.24 eV (18% of their mean size), and by 34% in the changes between them, which missed our mark. The first figure is 17% in RPBE, 19% in BEEF-vdW and 19% in r²SCAN+rVV10."], "members": [{"member": "H", "rev-vdW-DF2": 0.49, "RPBE": 0.51, "BEEF-vdW": 0.54, "r²SCAN+rVV10": 0.5}, {"member": "B", "rev-vdW-DF2": -0.09, "RPBE": -0.03, "BEEF-vdW": -0.08, "r²SCAN+rVV10": -0.05}, {"member": "C", "rev-vdW-DF2": -0.13, "RPBE": -0.03, "BEEF-vdW": -0.06, "r²SCAN+rVV10": -0.11}, {"member": "N", "rev-vdW-DF2": 0.04, "RPBE": 0.19, "BEEF-vdW": 0.16, "r²SCAN+rVV10": 0.04}, {"member": "O", "rev-vdW-DF2": 0.79, "RPBE": 1.08, "BEEF-vdW": 1.01, "r²SCAN+rVV10": 0.7}, {"member": "F", "rev-vdW-DF2": 2.85, "RPBE": 3.0, "BEEF-vdW": 2.97, "r²SCAN+rVV10": 2.7}, {"member": "Si", "note": "The deep state isn't the lowest that was found. A structure with one of the film's atoms moved by over 1.5 Å lies 0.76 eV lower, in rev-vdW-DF2 on the structures' mesh, and such structures weren't sought for themselves. The top before the deep state isn't on PET-MAD's lowest route, which gave none in DFT, so it may be too high. The search hadn't ended after 78 DFT calculations.", "rev-vdW-DF2": 2.36, "RPBE": 2.18, "BEEF-vdW": 2.25, "r²SCAN+rVV10": 2.22}, {"member": "P", "rev-vdW-DF2": 2.07, "RPBE": 2.0, "BEEF-vdW": 2.06, "r²SCAN+rVV10": 1.97}, {"member": "S", "note": "The shallow state has one of the film's atoms 1.3 Å off its site, so its energy includes that rearrangement.", "rev-vdW-DF2": 2.77, "RPBE": 2.8, "BEEF-vdW": 2.88, "r²SCAN+rVV10": 2.73}], "agreement": {"margin": 0.05, "all methods": {"on_each_member's_sign": {"agree": 6, "disagree": 0, "too_close_to_tell": 3}, "on_each_pair's_order": {"agree": 34, "disagree": 0, "too_close_to_tell": 2}}, "RPBE against rev-vdW-DF2": {"on_each_member's_sign": {"agree": 6, "disagree": 0, "too_close_to_tell": 3}, "on_each_pair's_order": {"agree": 35, "disagree": 0, "too_close_to_tell": 1}, "mean_difference": 0.0611, "mean_absolute_difference_as_percent_of_the_mean_size": 9.1, "mean_absolute_difference_in_changes_between_members_as_percent_of_their_mean_size": 10.7}, "BEEF-vdW against rev-vdW-DF2": {"on_each_member's_sign": {"agree": 8, "disagree": 0, "too_close_to_tell": 1}, "on_each_pair's_order": {"agree": 35, "disagree": 0, "too_close_to_tell": 1}, "mean_difference": 0.0644, "mean_absolute_difference_as_percent_of_the_mean_size": 7.1, "mean_absolute_difference_in_changes_between_members_as_percent_of_their_mean_size": 7.4}, "r²SCAN+rVV10 against rev-vdW-DF2": {"on_each_member's_sign": {"agree": 7, "disagree": 0, "too_close_to_tell": 2}, "on_each_pair's_order": {"agree": 34, "disagree": 0, "too_close_to_tell": 2}, "mean_difference": -0.05, "mean_absolute_difference_as_percent_of_the_mean_size": 5.1, "mean_absolute_difference_in_changes_between_members_as_percent_of_their_mean_size": 5.8}}}, {"quantity": "the barrier from the face to the shallow state, in eV", "methods_and_checks": ["Plane-wave PAW DFT in VASP 6.6.1, with its usual datasets at 450 eV. rev-vdW-DF2 made the structures, from the proposals of the learned potential PET-MAD. RPBE, BEEF-vdW and r²SCAN+rVV10 are single points on those, with all lengths scaled to each one's own lattice. The face is an ideal one, in a small cell with no other defect, and energies are electronic unless they say otherwise. The shallow zone is the first 2 to 3 Å under the face, and the deep one the next as many. The values are for one atom going under, while any others stay on the face. Our check against measurements, mostly quoted ones, had only lone atoms in pure metals, with no halogen and only two on a lattice site. It added the interstitials' zero-point energies. For the deepest H's energy against the enthalpy of solution in the bulk, in 14 cases (H), rev-vdW-DF2 was off by a mean 0.11 eV (24% of their mean size), and by 21% in the changes between them, which met our mark. The first figure is 42% in RPBE, 52% in BEEF-vdW and 23% in r²SCAN+rVV10. For the face's state against the deepest, beside the enthalpy of segregation, in 15 cases (C, S, Si and H), rev-vdW-DF2 was off by a mean 0.29 eV (23% of their mean size), and by 56% in the changes between them, which missed our mark. The first figure is 25% in RPBE, 25% in BEEF-vdW and 30% in r²SCAN+rVV10. Those on a lattice site were off by 0.70 eV (50%) and 0.75 eV (79%), against measurements that we had marked beforehand as weak. For the barriers against measured ones, most of which are of diffusion in the bulk and were set beside the inner hop's, in 15 cases (C, H, N and O), rev-vdW-DF2 was off by a mean 0.24 eV (18% of their mean size), and by 34% in the changes between them, which missed our mark. The first figure is 17% in RPBE, 19% in BEEF-vdW and 19% in r²SCAN+rVV10."], "members": [{"member": "H", "rev-vdW-DF2": 0.89, "RPBE": 0.9, "BEEF-vdW": 0.94, "r²SCAN+rVV10": 0.91}, {"member": "B", "rev-vdW-DF2": 0.64, "RPBE": 0.68, "BEEF-vdW": 0.67, "r²SCAN+rVV10": 0.65}, {"member": "C", "rev-vdW-DF2": 1.1, "RPBE": 1.14, "BEEF-vdW": 1.12, "r²SCAN+rVV10": 1.13}, {"member": "N", "rev-vdW-DF2": 1.25, "RPBE": 1.25, "BEEF-vdW": 1.24, "r²SCAN+rVV10": 1.28}, {"member": "O", "rev-vdW-DF2": 1.69, "RPBE": 1.88, "BEEF-vdW": 1.83, "r²SCAN+rVV10": 1.69}, {"member": "F", "rev-vdW-DF2": 3.91, "RPBE": 4.02, "BEEF-vdW": 4.02, "r²SCAN+rVV10": 3.84}, {"member": "S", "note": "The shallow state has one of the film's atoms 1.3 Å off its site, so its energy includes that rearrangement.", "rev-vdW-DF2": 2.74, "RPBE": 2.76, "BEEF-vdW": 2.86, "r²SCAN+rVV10": 2.69}], "agreement": {"margin": 0.05, "all methods": {"on_each_member's_sign": {"agree": 7, "disagree": 0}, "on_each_pair's_order": {"agree": 21, "disagree": 0}}, "RPBE against rev-vdW-DF2": {"on_each_member's_sign": {"agree": 7, "disagree": 0}, "on_each_pair's_order": {"agree": 21, "disagree": 0}, "mean_difference": 0.0586, "mean_absolute_difference_as_percent_of_the_mean_size": 3.4, "mean_absolute_difference_in_changes_between_members_as_percent_of_their_mean_size": 5.6}, "BEEF-vdW against rev-vdW-DF2": {"on_each_member's_sign": {"agree": 7, "disagree": 0}, "on_each_pair's_order": {"agree": 21, "disagree": 0}, "mean_difference": 0.0657, "mean_absolute_difference_as_percent_of_the_mean_size": 3.9, "mean_absolute_difference_in_changes_between_members_as_percent_of_their_mean_size": 5.2}, "r²SCAN+rVV10 against rev-vdW-DF2": {"on_each_member's_sign": {"agree": 7, "disagree": 0}, "on_each_pair's_order": {"agree": 21, "disagree": 0}, "mean_difference": -0.00429, "mean_absolute_difference_as_percent_of_the_mean_size": 1.7, "mean_absolute_difference_in_changes_between_members_as_percent_of_their_mean_size": 3.4}}}, {"quantity": "the barrier from the shallow state to the deep state, in eV", "methods_and_checks": ["Plane-wave PAW DFT in VASP 6.6.1, with its usual datasets at 450 eV. rev-vdW-DF2 made the structures, from the proposals of the learned potential PET-MAD. RPBE, BEEF-vdW and r²SCAN+rVV10 are single points on those, with all lengths scaled to each one's own lattice. The face is an ideal one, in a small cell with no other defect, and energies are electronic unless they say otherwise. The shallow zone is the first 2 to 3 Å under the face, and the deep one the next as many. The values are for one atom going under, while any others stay on the face. Our check against measurements, mostly quoted ones, had only lone atoms in pure metals, with no halogen and only two on a lattice site. It added the interstitials' zero-point energies. For the deepest H's energy against the enthalpy of solution in the bulk, in 14 cases (H), rev-vdW-DF2 was off by a mean 0.11 eV (24% of their mean size), and by 21% in the changes between them, which met our mark. The first figure is 42% in RPBE, 52% in BEEF-vdW and 23% in r²SCAN+rVV10. For the face's state against the deepest, beside the enthalpy of segregation, in 15 cases (C, S, Si and H), rev-vdW-DF2 was off by a mean 0.29 eV (23% of their mean size), and by 56% in the changes between them, which missed our mark. The first figure is 25% in RPBE, 25% in BEEF-vdW and 30% in r²SCAN+rVV10. Those on a lattice site were off by 0.70 eV (50%) and 0.75 eV (79%), against measurements that we had marked beforehand as weak. For the barriers against measured ones, most of which are of diffusion in the bulk and were set beside the inner hop's, in 15 cases (C, H, N and O), rev-vdW-DF2 was off by a mean 0.24 eV (18% of their mean size), and by 34% in the changes between them, which missed our mark. The first figure is 17% in RPBE, 19% in BEEF-vdW and 19% in r²SCAN+rVV10."], "members": [{"member": "H", "rev-vdW-DF2": 0.14, "RPBE": 0.14, "BEEF-vdW": 0.14, "r²SCAN+rVV10": 0.15}, {"member": "B", "rev-vdW-DF2": 1.38, "RPBE": 1.35, "BEEF-vdW": 1.36, "r²SCAN+rVV10": 1.43}, {"member": "C", "rev-vdW-DF2": 1.72, "RPBE": 1.68, "BEEF-vdW": 1.67, "r²SCAN+rVV10": 1.76}, {"member": "N", "rev-vdW-DF2": 1.55, "RPBE": 1.45, "BEEF-vdW": 1.45, "r²SCAN+rVV10": 1.62}, {"member": "O", "rev-vdW-DF2": 0.9, "RPBE": 0.79, "BEEF-vdW": 0.83, "r²SCAN+rVV10": 0.97}, {"member": "F", "rev-vdW-DF2": 0.0, "RPBE": 0.01, "BEEF-vdW": 0.0, "r²SCAN+rVV10": 0.01}, {"member": "S", "note": "The shallow state has one of the film's atoms 1.3 Å off its site, so its energy includes that rearrangement.", "rev-vdW-DF2": 1.9, "RPBE": 1.81, "BEEF-vdW": 1.85, "r²SCAN+rVV10": 2.0}], "agreement": {"margin": 0.05, "all methods": {"on_each_member's_sign": {"agree": 6, "disagree": 0, "too_close_to_tell": 1}, "on_each_pair's_order": {"agree": 21, "disagree": 0}}, "RPBE against rev-vdW-DF2": {"on_each_member's_sign": {"agree": 6, "disagree": 0, "too_close_to_tell": 1}, "on_each_pair's_order": {"agree": 21, "disagree": 0}, "mean_difference": -0.0514, "mean_absolute_difference_as_percent_of_the_mean_size": 5.0, "mean_absolute_difference_in_changes_between_members_as_percent_of_their_mean_size": 6.5}, "BEEF-vdW against rev-vdW-DF2": {"on_each_member's_sign": {"agree": 6, "disagree": 0, "too_close_to_tell": 1}, "on_each_pair's_order": {"agree": 21, "disagree": 0}, "mean_difference": -0.0414, "mean_absolute_difference_as_percent_of_the_mean_size": 3.8, "mean_absolute_difference_in_changes_between_members_as_percent_of_their_mean_size": 4.9}, "r²SCAN+rVV10 against rev-vdW-DF2": {"on_each_member's_sign": {"agree": 6, "disagree": 0, "too_close_to_tell": 1}, "on_each_pair's_order": {"agree": 21, "disagree": 0}, "mean_difference": 0.05, "mean_absolute_difference_as_percent_of_the_mean_size": 4.6, "mean_absolute_difference_in_changes_between_members_as_percent_of_their_mean_size": 4.4}}}, {"quantity": "the barrier from the face to the deep state, in eV", "methods_and_checks": ["Plane-wave PAW DFT in VASP 6.6.1, with its usual datasets at 450 eV. rev-vdW-DF2 made the structures, from the proposals of the learned potential PET-MAD. RPBE, BEEF-vdW and r²SCAN+rVV10 are single points on those, with all lengths scaled to each one's own lattice. The face is an ideal one, in a small cell with no other defect, and energies are electronic unless they say otherwise. The shallow zone is the first 2 to 3 Å under the face, and the deep one the next as many. The values are for one atom going under, while any others stay on the face. Our check against measurements, mostly quoted ones, had only lone atoms in pure metals, with no halogen and only two on a lattice site. It added the interstitials' zero-point energies. For the deepest H's energy against the enthalpy of solution in the bulk, in 14 cases (H), rev-vdW-DF2 was off by a mean 0.11 eV (24% of their mean size), and by 21% in the changes between them, which met our mark. The first figure is 42% in RPBE, 52% in BEEF-vdW and 23% in r²SCAN+rVV10. For the face's state against the deepest, beside the enthalpy of segregation, in 15 cases (C, S, Si and H), rev-vdW-DF2 was off by a mean 0.29 eV (23% of their mean size), and by 56% in the changes between them, which missed our mark. The first figure is 25% in RPBE, 25% in BEEF-vdW and 30% in r²SCAN+rVV10. Those on a lattice site were off by 0.70 eV (50%) and 0.75 eV (79%), against measurements that we had marked beforehand as weak. For the barriers against measured ones, most of which are of diffusion in the bulk and were set beside the inner hop's, in 15 cases (C, H, N and O), rev-vdW-DF2 was off by a mean 0.24 eV (18% of their mean size), and by 34% in the changes between them, which missed our mark. The first figure is 17% in RPBE, 19% in BEEF-vdW and 19% in r²SCAN+rVV10."], "members": [{"member": "Si", "note": "The deep state isn't the lowest that was found. A structure with one of the film's atoms moved by over 1.5 Å lies 0.76 eV lower, in rev-vdW-DF2 on the structures' mesh, and such structures weren't sought for themselves. The top before the deep state isn't on PET-MAD's lowest route, which gave none in DFT, so it may be too high. The search hadn't ended after 78 DFT calculations.", "rev-vdW-DF2": 3.53, "RPBE": 3.35, "BEEF-vdW": 3.44, "r²SCAN+rVV10": 3.38}, {"member": "P", "rev-vdW-DF2": 3.55, "RPBE": 3.43, "BEEF-vdW": 3.49, "r²SCAN+rVV10": 3.51}], "agreement": {"margin": 0.05, "all methods": {"on_each_member's_sign": {"agree": 2, "disagree": 0}, "on_each_pair's_order": {"agree": 0, "disagree": 0, "too_close_to_tell": 1}}, "RPBE against rev-vdW-DF2": {"on_each_member's_sign": {"agree": 2, "disagree": 0}, "on_each_pair's_order": {"agree": 0, "disagree": 0, "too_close_to_tell": 1}, "mean_difference": -0.15, "mean_absolute_difference_as_percent_of_the_mean_size": 4.2, "mean_absolute_difference_in_changes_between_members_as_percent_of_their_mean_size": null}, "BEEF-vdW against rev-vdW-DF2": {"on_each_member's_sign": {"agree": 2, "disagree": 0}, "on_each_pair's_order": {"agree": 0, "disagree": 0, "too_close_to_tell": 1}, "mean_difference": -0.075, "mean_absolute_difference_as_percent_of_the_mean_size": 2.1, "mean_absolute_difference_in_changes_between_members_as_percent_of_their_mean_size": null}, "r²SCAN+rVV10 against rev-vdW-DF2": {"on_each_member's_sign": {"agree": 2, "disagree": 0}, "on_each_pair's_order": {"agree": 0, "disagree": 0, "too_close_to_tell": 1}, "mean_difference": -0.095, "mean_absolute_difference_as_percent_of_the_mean_size": 2.7, "mean_absolute_difference_in_changes_between_members_as_percent_of_their_mean_size": null}}}]}